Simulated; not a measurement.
{"fragment": "TaBr4", "formula": "TaBr4", "face": "Al₃Ta(110)", "about": "Part of a network of reactions for the thermal atomic layer deposition of Al3Ta on itself. The slab was cut from the crystal at rev-vdW-DF2's lattice (a = 3.846, c = 8.550 Å), and is 8.1 Å thick, with its lowest 57% of atoms held and Al outermost. In rev-vdW-DF2 it had the lowest surface energy of 23 endings of 9 low-index faces that aren't polar, each in its smallest cell, at chemical potentials midway between those of the film's equilibria with its two neighbouring solids. In rev-vdW-DF2's tests of this slab with Cl, CO and an adatom, a finer k-mesh than the energies' moved an energy of adsorption by up to 0.01 eV (0.7%), a wider cell (where the site was the same) by 0.01 eV (0.6%), and more held layers by 0.04 eV (2.3%), where the percentages are of those energies' mean size.", "method": "Plane-wave PAW DFT. rev-vdW-DF2 made the structures and vibrations, from starts that learned potentials proposed, and r²SCAN+rVV10, optB88-vdW and RPBE are single points on those structures. optB88-vdW is close kin to rev-vdW-DF2, so their agreement shows little, and RPBE has no dispersion, so it binds large fragments too weakly. A star marks what is adsorbed. Each fragment is alone in its cell on a clean face, where a film that grows is crowded and rough. Energies are electronic, with no zero-point energy unless they say so. The slab is Al66Ta18, with its lowest 48 atoms held, in a cell of 1.40 nm² by 25 Å, with a dipole correction. Its k-mesh is 2×2 shifted for structures and 3×3 for energies, which are extrapolated from a Gaussian smearing of 0.2 eV. Each energy had a search for lower electronic states. rev-vdW-DF2's also tested for a magnet, and the other methods have spin only where it found one. Free molecules and solids were relaxed in rev-vdW-DF2 too, in cells and meshes of their own, and each method has one cutoff for them and the slab. Atoms count as bonded within 1.22 times the sum of their covalent radii plus 0.1 Å, and hollows of different stacking aren't told apart. Wavenumbers are with the slab held still, so by the reduced mass the stretch of a bond to one of its atoms is too low, by up to about half where that atom is much the lighter.", "search": "The learned potential PET-MAD relaxed 112 starts, which were made by docking it at random sites. It then tried 96 changes to the lowest. Another learned potential relaxed 144 more starts. DFT relaxed 4 of the proposed structures.", "known_errors": ["Against 9 binding energies of H, O and small molecules on Ru, Rh and Ir, derived from measurements, the mean absolute error was 0.33 eV (29% of the mean size) in rev-vdW-DF2, 0.49 (43%) in r²SCAN+rVV10, 0.33 (29%) in optB88-vdW and 0.29 (25%) in RPBE. In rev-vdW-DF2, all of them were too strong. RPBE's error is mostly that of NH₃ and two alkanes, which it binds too weakly or not at all. In rev-vdW-DF2, 7 differences between them of over 0.2 eV (0.61 on average) were 25% off, and 100% had the right sign. So rev-vdW-DF2 missed our pass mark (0.2 eV and 25%, with differences under 50% off and 85% right in sign). Trends between faces are barely tested. No measured case had a halogen, a precursor or a large ligand, or was on Mo or a compound.", "In all 26 whole reactions that were checked against tabulated enthalpies (of metal halides, carbonyls and RuO₄), all four methods put the way from the gaseous precursor to the film too far uphill, by a mean 1.6 to 1.9 eV a molecule (47% to 57% of the mean size). Their spread doesn't show this error, and how it's shared among the steps is unknown.", "A random 75 early fragments were searched again, about three times as hard and from another seed. In rev-vdW-DF2 that found a state over 0.1 eV lower (3% of a mean formation energy) in 6 of them, by at most 0.8 eV. The larger ones among them had had about 50 to 65 starts on PET-MAD, where later ones have 112."], "first_starts_that_became_something_else_on_PET-MAD": {"TaBr3* + Br*": 8}, "adsorption_energy_eV": {"reaction": "TaBr4(g) → TaBr4*", "unpaired_electrons_in_the_gas": 1, "rev-vdW-DF2": -3.42, "r²SCAN+rVV10": -3.39, "optB88-vdW": -3.37, "RPBE": -1.93, "range": "1.49 eV, 49% of their mean size (0.05 eV without RPBE)", "signs": "agree"}, "formation_energy_eV": {"reaction": "Ta(solid) + 4 HBr(g) → TaBr4* + 2 H2(g)", "rev-vdW-DF2": -5.74, "r²SCAN+rVV10": -6.03, "optB88-vdW": -6.01, "RPBE": -4.38, "range": "1.65 eV, 30% of their mean size (0.29 eV without RPBE)", "signs": "agree"}, "desorption": {"about": "Whole, by detailed balance with an ideal gas, assuming that every collision sticks with no barrier, on 15 sites a nm². It may react sooner. The adsorbate's atoms vibrate harmonically on a rigid slab, with imaginary modes and those under 50 cm⁻¹ raised to that, which understates the entropy of what is loosely bound.", "°C": [200, 300, 400], "rev-vdW-DF2_zero_point_change_on_adsorbing_eV": 0.02, "free_energy_of_adsorption_at_10_Pa_eV": {"rev-vdW-DF2": [-1.94, -1.64, -1.35], "r²SCAN+rVV10": [-1.9, -1.61, -1.32], "optB88-vdW": [-1.89, -1.59, -1.3], "RPBE": [-0.45, -0.15, 0.14]}, "log10_rate_constant_per_s": {"rev-vdW-DF2": [-17.1, -10.9, -6.6], "r²SCAN+rVV10": [-16.7, -10.6, -6.4], "optB88-vdW": [-16.5, -10.5, -6.2], "RPBE": [-1.2, 2.2, 4.5], "range": [15.9, 13.1, 11.1], "range_without_RPBE": [0.6, 0.4, 0.4]}}, "in_rev-vdW-DF2": {"bonded": "Ta to 4 Al and 1 Ta; Br to 1 Al (×4)", "bonds_to_the_slab_Å": {"Ta1–Ta(s)": [2.7], "Ta1–Al(s)": [2.99, 2.99, 2.99, 2.99], "Br2–Al(s)": [2.56], "Br3–Al(s)": [2.56], "Br4–Al(s)": [2.56], "Br5–Al(s)": [2.56]}, "own_bonds_Å": {"Ta1–Br2": 2.65, "Ta1–Br3": 2.66, "Ta1–Br4": 2.65, "Ta1–Br5": 2.66}, "bader_charge_e": -1.69, "bader_charges_e": {"Ta1": 0.96, "Br2": -0.66, "Br3": -0.66, "Br4": -0.66, "Br5": -0.66}, "work_function_eV": {"clean": 4.01, "with_it": 4.33}, "d_band_centre_of_the_bonded_atoms_when_clean_eV": 0.47, "largest_move_of_a_slab_atom_Å": 0.12, "wavenumbers_cm-1": "17 33 43 75 82 91 92 102 111 118 128 142 173 178 191", "poses_and_their_eV_above_it_on_the_structures_mesh": [["Ta to 4 Al and 1 Ta; Br to 1 Al (×4)", 0.0], ["Ta to 4 Al and 1 Ta; Br to 2 Al (×2)", 0.29], ["Ta to 5 Al; Br to 1 Al (×4)", 0.68]], "structure_Å": "Ta1 0.00 0.00 1.55; Br2 -1.76 -1.70 2.57; Br3 -1.78 1.69 2.57; Br4 1.77 1.70 2.57; Br5 1.78 -1.69 2.57; Ta(s) 0.00 0.00 -1.15; Al(s) 1.38 -2.21 0.09; Al(s) -1.38 2.21 0.09; Al(s) -1.38 -2.21 0.09; Al(s) 1.38 2.21 0.09"}, "run_times": ["a search for a fragment's poses with the learned potential PET-MAD (89 atoms): 458 s on 16 vCPUs (AMD EPYC).", "relaxations with a learned potential, and not DFT (89 atoms): 18 s on one shared H100.", "rev-vdW-DF2 relaxation of a slab, 5 runs (84 to 89 atoms): 35 to 752 s each on 16 vCPUs (AMD EPYC, Intel Xeon).", "rev-vdW-DF2 single point on a slab, with a search for lower electronic states, 3 runs (84 to 89 atoms): 18 to 332 s each on 16 vCPUs (AMD EPYC, Intel Xeon).", "r²SCAN+rVV10 single point on a slab, with a search for lower electronic states, 2 runs (84 to 89 atoms): 123 to 126 s each on 16 vCPUs (AMD EPYC).", "optB88-vdW single point on a slab, with a search for lower electronic states, 2 runs (84 to 89 atoms): 29 to 118 s each on 16 vCPUs (AMD EPYC, Intel Xeon).", "RPBE single point on a slab, with a search for lower electronic states, 2 runs (84 to 89 atoms): 28 to 32 s each on 16 vCPUs (AMD EPYC).", "rev-vdW-DF2 force constants of an adsorbate by finite differences in the DFT code (89 atoms): 587 s on 16 vCPUs (Intel Xeon)."]}